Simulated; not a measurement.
{"subject": "Diffusion of one W adatom on Cu(111) with Bi in a quarter of its top layer", "series": ["Adatoms on Cu(111) with Bi in a quarter of its top layer, in which the adatom changes", "W adatoms on Cu(111), with a solute in a quarter of its top layer, in which the solute changes"], "substrate": "The cell has Bi₄Cu₆₀ and one adatom, in 10.07 × 10.07 Å at 60°, and is 21.7 Å high. It was cut from the fcc crystal (a = 3.561 Å in r²SCAN+rVV10), with close-packed rows along x, and its lowest 32 atoms are held. The added element's arrangement is a chosen model, p(2×2), and wasn't compared with others, such as mixed, clustered or misfitted ones. The clean slab was relaxed in each semilocal method, also from one random shake, which found nothing lower by over 0.02 eV. No other reconstruction was tried, whatever the real face does.", "method": {"r²SCAN+rVV10": "Plane-wave PAW in the DFT code, with a cutoff of 450 eV (the middle of a smooth one), 3 × 3 k-points centred on Γ, Gaussian smearing of 0.15 eV extrapolated to zero, and a dipole correction. Spin is collinear, with a free moment. Each site and saddle is converged to 0.03 eV/Å on DFT's own forces, and each saddle's DFT curvature along its path is negative or nearly zero, unless a doubt says otherwise. Forces had an SCF tolerance of 1e-6 eV an atom, which is looser than the default. Each energy had the default, and the program's search for lower electronic states.", "PBEsol": "Converged in the same way at its own lattice constant (+0.1%), with a cutoff of 420 eV. Its points began at r²SCAN+rVV10's, and it had no search of its own for other sites or paths.", "RPBE": "Converged in the same way at its own lattice constant (+3.2%), with a cutoff of 420 eV. r²SCAN+rVV10's points didn't give its barriers, so it had a search of its own, from those paths.", "search": "The learned potential PET-MAD-S v1.6.0, corrected to this case's 44 r²SCAN+rVV10 points, proposed the structures. From 10 unlike places it found 2 sites and traced 1 path between sites, and 5 exchanges with one surface atom, of which DFT followed the lowest if it came within about 0.6 eV of the hops. Every energy here is DFT's, but which sites a saddle joins, and the stability of each point in other directions, rest on that corrected potential.", "left_out": "The energies have no zero-point or thermal part, and no spin–orbit coupling. The cell is neutral, and the surface has no defects but those named."}, "known_errors": ["No measurement on a strained, capped, alloyed or partly covered metal was compared. Against 87 measured barriers on flat faces, mostly of metals, r²SCAN+rVV10's median error is 26% (0.08 eV), more often too high than too low, which misses our mark of 20%. Between cases that share an adatom or a substrate and differ by over 0.1 eV, it has the right order in 169 of 186 pairs, with a mean error of 47% of the mean difference. The measurements have errors too, and those of different laboratories sometimes differ severalfold. On the 67 that all three have, the median errors are 25% in r²SCAN+rVV10, 26% in PBEsol and 19% in RPBE.", "Against 26 measured adsorption energies of metal atoms, nearly all on metals, r²SCAN+rVV10's median error is 26% (0.53 eV; always guessing the measured median gives 15%), and it binds too strongly in 21. That misses our mark of 10%.", "A harder search from other starts, begun on another potential, was made for 24 random cases of this sort. It changed none of 31 barriers by over 0.03 eV, and 2 more had a value in only one of the searches. Rearranged structures are only met by chance, and it met one over 0.1 eV below the usual search's lowest in 1 of those cases. In one its lowest site was 1.6 eV (20%) higher.", "In 15 random cases on flat metals, two more layers with a finer k-mesh and more vacuum changed barriers by a mean of 0.01 eV (2% of their mean size) and at most 0.03 eV, and adsorption energies by a mean of 0.04 eV (1% or less of their mean size) and at most 0.14 eV. In 1 case the larger cell gave no barrier. In one more the two cells' lowest sites were unlike structures, 2.8 eV apart.", "In 11 random cases on flat metals, a wider cell changed barriers by a mean of 0.01 eV (3% of their mean size) and at most 0.07 eV, and adsorption energies by a mean of 0.04 eV (1% of their mean size) and at most 0.11 eV. In one more the two cells' lowest sites were unlike structures, 1.1 eV apart."], "meanings": "An adsorption energy is from the clean slab and the free atom, and is negative where the atom binds. A barrier for hopping is the highest saddle on the lowest route that was found from the adatom's lowest site to a copy of it, less that site's energy. A structure counts as rearranged, and not as a site, if an atom of the slab has left its place, or if the adatom lies over 2 Å below where it would touch the slab from above (by covalent radii). In an exchange the adatom takes a surface atom's place, and that atom becomes the adatom. Its barrier also counts from the lowest site.", "doubts": ["Some of these results are doubtful; see the notes after them."], "energies_eV": {"barrier for hopping, in the easiest direction": {"r²SCAN+rVV10": 0.634, "PBEsol": 0.743, "RPBE": 0.665}, "barrier for exchange with a surface atom": {"r²SCAN+rVV10": 0.726, "PBEsol": 0.823}, "adsorption energy": {"r²SCAN+rVV10": -3.628, "PBEsol": -4.415, "RPBE": -3.276}, "energy after an exchange, from the adatom's lowest site": {"r²SCAN+rVV10": -2.332}, "adsorption energy in the rearranged structure": {"r²SCAN+rVV10": -5.332}}, "not_found": ["RPBE has no barrier for exchange with a surface atom, as it didn't converge on a saddle at the top of the path."], "agreement_between_methods": ["The barrier for hopping spans 0.109 eV among these 3 methods, or 16% of their mean size.", "The adsorption energy spans 1.139 eV among these 3 methods, or 30% of their mean size.", "Of the easiest hop and exchange, the easiest hop is lower in r²SCAN+rVV10 and PBEsol.", "They agree on the sign of each energy that more than one of them gives."], "rates_per_second": {"about": "At 25, 100, 250 and 400 °C, for crossing one copy of that saddle from the site that its barrier counts from, by transition-state theory with no tunnelling or recrossing. Every method takes r²SCAN+rVV10's prefactors, which treat the adatom alone, on a held slab, as a quantum harmonic oscillator. The prefactors haven't been checked against measurements, and an error of 0.1 eV in a barrier changes a rate 49-fold at 25 °C and 5.6-fold at 400 °C.", "hopping, in the easiest direction": {"prefactor": "3.2e12, 3.2e12, 3.2e12, 3.2e12 (from vibrations of 3.3, 3.3 and 3.5 THz at the site, and 3.1 and 3.8 THz across the saddle)", "r²SCAN+rVV10": "6.2e1, 8.8e3, 2.5e6, 5.7e7", "PBEsol": "8.9e-1, 3.0e2, 2.2e5, 8.8e6", "RPBE": "1.9e1, 3.4e3, 1.3e6, 3.4e7", "fastest_over_slowest": "70, 30, 11, 6.5"}, "exchange with a surface atom": {"prefactor": "3.2e12, 3.2e12, 3.2e12, 3.2e12 (assumed to be that for hopping in the easiest direction, so these rates may be tenfold off or more)", "r²SCAN+rVV10": "1.7e0, 5.0e2, 3.3e5, 1.2e7", "PBEsol": "4.0e-2, 2.5e1, 3.8e4, 2.2e6", "fastest_over_slowest": "44, 20, 8.6, 5.3"}}, "routes_in_r²SCAN+rVV10": {"barrier for hopping, in the easiest direction": "Routes of this height span the whole plane. On the corrected potential one of them has 2 moves, of 2.9 and 2.9 Å, and advances by (5.0, 0.0) Å.", "barrier for exchange with a surface atom": "On the corrected potential the Bi atom that is pushed out ends 4.2 Å from where the adatom was."}, "sites_and_saddles_in_r²SCAN+rVV10": {"lowest site": {"place": "an fcc hollow (above no atom of the second layer)", "nearest_neighbours_A": "3 Cu at 2.50, 3 Bi at 2.83", "height_over_the_clean_slab's_outermost_atom_A": 0.93, "most_displaced_atom_of_the_slab": "Bi, by 0.46 Å", "adatom's_Bader_charge_e": 0.3, "adatom's_Hirshfeld_moment_muB": 1.44, "cell's_moment_muB": 1.45, "change_in_the_work_function_eV": 0.06, "atoms_around_the_adatom_A": "W 0.00 0.00 0.00; Cu -1.29 -0.74 -2.01; Cu 0.00 1.49 -2.01; Cu 1.29 -0.74 -2.01; Bi 2.41 1.39 -0.48; Bi 0.00 -2.79 -0.48; Bi -2.41 1.39 -0.48"}, "saddle of the hop": {"energy_over_the_lowest_site_eV": 0.634, "nearest_neighbours_A": "1 Cu at 2.34, 1 Cu at 2.66, 1 Bi at 2.73, 1 Bi at 2.85", "height_over_the_clean_slab's_outermost_atom_A": 0.88, "most_displaced_atom_of_the_slab": "Bi, by 0.76 Å", "adatom's_Bader_charge_e": 0.32, "adatom's_Hirshfeld_moment_muB": 2.61, "cell's_moment_muB": 2.76, "change_in_the_work_function_eV": 0.09, "adatom's_rough_share_of_the_motion_along_the_path": 0.73, "atoms_around_the_adatom_A": "W 0.00 0.00 0.00; Cu -0.05 0.60 -2.26; Cu 0.90 -1.74 -1.80; Bi -1.62 -2.18 -0.26; Bi 1.12 2.58 -0.43; Cu 2.31 0.37 -1.78; Cu -2.44 0.19 -1.73; Cu -1.35 2.56 -1.84; Bi 3.59 -1.83 -0.90; Cu 1.12 -0.38 -3.99"}, "saddle of the exchange": {"energy_over_the_lowest_site_eV": 0.726, "nearest_neighbours_A": "1 Cu at 2.36, 1 Cu at 2.37, 1 Bi at 2.71", "height_over_the_clean_slab's_outermost_atom_A": 0.54, "most_displaced_atom_of_the_slab": "Bi, by 1.18 Å, with its neighbours 1 W at 2.71, 2 Cu at 2.71, 2 Cu at 2.89 Å", "adatom's_Bader_charge_e": 0.42, "adatom's_Hirshfeld_moment_muB": 2.21, "cell's_moment_muB": 2.31, "change_in_the_work_function_eV": 0.21, "adatom's_rough_share_of_the_motion_along_the_path": 0.47, "atoms_around_the_adatom_A": "W 0.00 0.00 0.00; Cu 1.46 0.50 -1.79; Cu -1.49 0.48 -1.78; Bi -0.03 -2.69 0.33; Cu -0.02 2.43 -1.51; Cu 2.12 -1.83 -1.41; Cu -2.17 -1.84 -1.41; Bi 2.43 2.37 -0.15; Bi -2.48 2.37 -0.17; Cu -0.02 -0.45 -3.53; Cu 3.78 0.26 -1.53; Cu -3.82 0.26 -1.53"}, "end of the exchange": {"energy_over_the_lowest_site_eV": -2.332, "nearest_neighbours_A": "2 Cu at 2.50, 3 Cu at 2.53, 2 Cu at 2.54, 2 Cu at 2.58, 1 Bi at 2.64", "height_over_the_clean_slab's_outermost_atom_A": -1.02, "most_displaced_atom_of_the_slab": "Bi, by 1.80 Å, with its neighbours 1 W at 2.64, 2 Cu at 2.75 Å", "adatom's_Bader_charge_e": 0.48, "adatom's_Hirshfeld_moment_muB": 0.0, "change_in_the_work_function_eV": 0.25, "atoms_around_the_adatom_A": "W 0.00 0.00 0.00; Cu 2.50 0.01 0.03; Cu 1.24 -2.17 0.03; Cu 1.23 2.21 0.06; Cu -1.30 -2.17 0.06; Cu 1.25 -0.72 -2.08; Cu -1.33 -0.71 -2.04; Cu -0.04 1.51 -2.04; Cu -2.58 -0.01 0.05; Cu -1.29 2.24 0.05; Bi -1.13 0.65 2.30; Cu 2.48 1.48 -2.01; Cu -0.04 -2.89 -2.01; Cu -2.56 1.48 -2.01"}, "other site 1": {"energy_over_the_lowest_site_eV": 0.081, "place": "an hcp hollow (above an atom of the second layer)", "nearest_neighbours_A": "3 Cu at 2.53, 3 Bi at 2.83", "height_over_the_clean_slab's_outermost_atom_A": 0.95, "most_displaced_atom_of_the_slab": "Bi, by 0.46 Å", "adatom's_Bader_charge_e": 0.3, "adatom's_Hirshfeld_moment_muB": 1.72, "cell's_moment_muB": 1.79, "change_in_the_work_function_eV": 0.1, "atoms_around_the_adatom_A": "W 0.00 0.00 0.00; Cu -1.29 0.75 -2.04; Cu 0.00 -1.49 -2.04; Cu 1.29 0.75 -2.04; Bi -2.41 -1.39 -0.50; Bi 0.00 2.78 -0.50; Bi 2.41 -1.39 -0.50; Cu 0.00 0.00 -4.03"}, "rearranged structure": {"energy_over_the_lowest_site_eV": -1.704, "nearest_neighbours_A": "1 Cu at 2.54, 1 Cu at 2.56, 1 Cu at 2.57, 1 Cu at 2.59, 4 Cu at 2.65, 1 Cu at 2.67, 2 Bi at 2.74", "height_over_the_clean_slab's_outermost_atom_A": -0.81, "most_displaced_atom_of_the_slab": "Bi, by 3.70 Å, with its neighbours 1 Cu at 2.64, 1 Cu at 2.69, 1 W at 2.74 Å", "adatom's_Bader_charge_e": 0.5, "adatom's_Hirshfeld_moment_muB": 0.0, "change_in_the_work_function_eV": 0.12, "atoms_around_the_adatom_A": "W 0.00 0.00 0.00; Cu 1.30 -2.18 -0.18; Cu -1.28 2.21 -0.18; Cu -1.27 -2.22 -0.19; Cu 1.26 2.26 -0.20; Cu 2.63 -0.03 -0.25; Cu -2.64 0.07 -0.25; Cu -1.27 -0.70 -2.22; Cu 1.26 -0.70 -2.23; Cu 0.00 1.48 -2.22; Bi -1.65 -0.77 2.05; Bi 1.64 0.83 2.04; Cu 0.00 -2.88 -2.23; Cu 2.52 1.48 -2.24; Cu -2.53 1.49 -2.25"}}, "in_the_other_searches": {"RPBE": {"lowest site": {"place": "an fcc hollow (above no atom of the second layer)", "nearest_neighbours_A": "3 Cu at 2.54, 3 Bi at 2.85", "size_of_the_adatom's_moment_muB": 0.89}, "saddle of the easiest hop": {"nearest_neighbours_A": "1 Cu at 2.37, 1 Cu at 2.63, 1 Bi at 2.77, 1 Cu at 2.88, 1 Bi at 2.89", "size_of_the_adatom's_moment_muB": 2.21}}}, "clean_surface": {"work_function_eV": {"r²SCAN+rVV10": 4.06, "PBEsol": 3.99, "RPBE": 3.81}}, "free_atom": {"moment_muB": {"r²SCAN+rVV10": 6.0, "PBEsol": 6.0, "RPBE": 6.0}, "note": "Each is that method's lowest state, while the real atom has 4 unpaired electrons (by ASE's table)."}, "notes_on_the_results": {"doubts": ["The search met a structure in which the atom has gone beneath the surface, or displaced or reacted with its atoms, and which is 1.70 eV lower in r²SCAN+rVV10 and 1.85 eV lower in RPBE. So any barriers are those of a metastable adatom, and the barrier to that structure, which wasn't calculated, may be lower.", "The methods give the adatom unlike spins at its lowest site, with 1.4 μB in r²SCAN+rVV10, 0.2 μB in PBEsol and 0.9 μB in RPBE."]}, "run_times": ["r²SCAN+rVV10 relaxation of a bulk metal in the DFT code (1 atoms): 8 s on 8 vCPUs (AMD EPYC).", "r²SCAN+rVV10 relaxation of a clean slab (64 atoms): 312 s on 16 vCPUs (AMD EPYC).", "search for sites and paths on the learned potential PET-MAD-S v1.6.0 (65 atoms): 893 s on 8 vCPUs (AMD EPYC).", "r²SCAN+rVV10 single points that steer the search in the DFT code, 9 runs (65 atoms): 11 to 21 s each on one H100.", "search for sites and paths on the learned potential PET-MAD-S v1.6.0, corrected to the DFT points so far, 5 runs (65 atoms): 398 to 686 s each on 8 vCPUs (AMD EPYC, Intel Xeon).", "r²SCAN+rVV10 points that settle a minimum, and its search for lower states, in the DFT code, 4 runs (65 atoms): 36 to 64 s each on one H100.", "r²SCAN+rVV10 points that settle a saddle, and its search for lower states, in the DFT code, 4 runs (65 atoms): 49 to 85 s each on one H100.", "r²SCAN+rVV10 single point of a clean slab, with the search for lower states, in the DFT code (64 atoms): 380 s on 16 vCPUs (AMD EPYC).", "r²SCAN+rVV10 states of a free atom in the DFT code (1 atoms): 31 s on 8 vCPUs (AMD EPYC).", "r²SCAN+rVV10 single points for the adatom's vibrations in the DFT code, 2 runs (65 atoms): 32 to 36 s each on one H100.", "PBEsol relaxation of a bulk metal in the DFT code (1 atoms): 7 s on 8 vCPUs (AMD EPYC).", "PBEsol relaxation of a clean slab, 2 runs (64 atoms): 27 to 237 s each on 16 vCPUs (AMD EPYC).", "PBEsol single point of a clean slab, with the search for lower states, in the DFT code (64 atoms): 233 s on 16 vCPUs (AMD EPYC).", "PBEsol states of a free atom in the DFT code (1 atoms): 13 s on 8 vCPUs (AMD EPYC).", "PBEsol points that settle a minimum, and its search for lower states, in the DFT code, 2 runs (65 atoms): 30 to 32 s each on one H100.", "PBEsol points that settle a saddle, and its search for lower states, in the DFT code, 2 runs (65 atoms): 47 to 78 s each on one H100.", "RPBE relaxation of a bulk metal in the DFT code (1 atoms): 6 s on 8 vCPUs (AMD EPYC).", "RPBE relaxation of a clean slab, 2 runs (64 atoms): 33 to 315 s each on 16 vCPUs (AMD EPYC).", "RPBE single point of a clean slab, with the search for lower states, in the DFT code (64 atoms): 286 s on 16 vCPUs (AMD EPYC).", "RPBE states of a free atom in the DFT code (1 atoms): 13 s on 8 vCPUs (AMD EPYC).", "RPBE points that settle a minimum, and its search for lower states, in the DFT code, 4 runs (65 atoms): 30 to 56 s each on one H100.", "RPBE points that settle a saddle, and its search for lower states, in the DFT code, 5 runs (65 atoms): 37 to 67 s each on one H100.", "search for sites and paths on the learned potential PET-OMat-S v1.0.0, corrected to the DFT points so far, 3 runs (65 atoms): 285 to 424 s each on 8 vCPUs (AMD EPYC).", "RPBE single points that steer the search in the DFT code, 4 runs (65 atoms): 14 to 17 s each on one H100."]}